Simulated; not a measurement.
{"series": "Cl on O in anatase TiO₂", "what_changes": "the dopant's concentration, and with it the shape of its ordered array", "about": "These values are gathered from the members' own records, and the series may have further members that aren't given here. A pair of members is compared in the methods that have both. The methods disagree on it if two put it in opposite orders, each by more than any stated margin, and it's otherwise too close to tell if one is within that margin. Signs are counted likewise. A percentage is null where the mean size is within the margin. Agreement between methods doesn't show that they're right.", "quantities": [{"quantity": "free electrons for each dopant, with holes negative", "methods_and_checks": ["Plane-wave PAW calculations in VASP 6.6.1 (our patched build) of ordered supercells with the undoped lattice, on r²SCAN's structures (with rVV10 in a layered host), with no spin–orbit coupling. Our own script unfolds their bands onto the host's."], "members": [{"member": "0.781% of the O sites (4.6×10²⁰ cm⁻³)", "note": "It lowers its site's symmetry to the point group m. Another site or form lies close, and the other methods might prefer it.", "r²SCAN": 1.0, "TASK": 1.0, "LAK": 1.0}, {"member": "1.56% of the O sites (9.1×10²⁰ cm⁻³)", "note": "It lowers its site's symmetry to the point group m. Another site or form lies close, and the other methods might prefer it.", "r²SCAN": 1.0, "TASK": 1.0, "LAK": 1.0}, {"member": "3.12% of the O sites (1.8×10²¹ cm⁻³)", "note": "It lowers its site's symmetry to the point group m. In HSE06, r²SCAN, TASK and LAK its effect on the Fermi level is uncertain.", "HSE06": 1.0, "r²SCAN": 1.0, "TASK": 1.0, "LAK": 1.0}], "agreement": {"margin": 0.15, "all methods": {"on_each_member's_sign": {"agree": 3, "disagree": 0}, "on_each_pair's_order": {"agree": 0, "disagree": 0, "too_close_to_tell": 3}}, "TASK against r²SCAN": {"on_each_member's_sign": {"agree": 3, "disagree": 0}, "on_each_pair's_order": {"agree": 0, "disagree": 0, "too_close_to_tell": 3}, "mean_difference": 0.0, "mean_absolute_difference_as_percent_of_the_mean_size": 0.0, "mean_absolute_difference_in_changes_between_members_as_percent_of_their_mean_size": null}, "LAK against r²SCAN": {"on_each_member's_sign": {"agree": 3, "disagree": 0}, "on_each_pair's_order": {"agree": 0, "disagree": 0, "too_close_to_tell": 3}, "mean_difference": 0.0, "mean_absolute_difference_as_percent_of_the_mean_size": 0.0, "mean_absolute_difference_in_changes_between_members_as_percent_of_their_mean_size": null}}}, {"quantity": "the change in the gap between the host's band edges, at the undoped lattice, in eV", "methods_and_checks": ["Plane-wave PAW calculations in VASP 6.6.1 (our patched build) of ordered supercells with the undoped lattice, on r²SCAN's structures (with rVV10 in a layered host), with no spin–orbit coupling. Our own script unfolds their bands onto the host's. None of these functionals has the carriers' dynamical screening, which narrows a real doped crystal's gap, and only the hybrid has part of their exchange. The gap's narrowing by carriers missed our check: for Si in β-Ga₂O₃ and Zn in GaAs, HSE06 gave only about 12% of that inferred from measurements, and the meta-GGAs about 5%. For 11 isovalent dopants in tetrahedral hosts and In₂O₃, HSE06's change of gap, with the lattice free, always had the measured sign, and a median error of 0.02 eV, or 18% (15 to 34% in the meta-GGAs). It missed our check on the differences between one host's dopants. The array's shape matters. For 147 dopants in two shapes of cell, scaled to one concentration, r²SCAN's change of gap differed by a median of 0.012 eV (28% of it), and for one in ten by over 0.04 eV, or more than its own size. The edges are the host's own, at 0.86 of the way from Γ to X and at Γ, and each is the mean of any states that the dopant splits, at one k-point of the cell. Its own states, a split-off one or another valley may lie further into the gap."], "members": [{"member": "0.781% of the O sites (4.6×10²⁰ cm⁻³)", "note": "It lowers its site's symmetry to the point group m. Another site or form lies close, and the other methods might prefer it.", "r²SCAN": 0.052, "TASK": 0.057, "LAK": 0.052}, {"member": "1.56% of the O sites (9.1×10²⁰ cm⁻³)", "note": "It lowers its site's symmetry to the point group m. Another site or form lies close, and the other methods might prefer it.", "r²SCAN": 0.105, "TASK": 0.116, "LAK": 0.101}, {"member": "3.12% of the O sites (1.8×10²¹ cm⁻³)", "note": "It lowers its site's symmetry to the point group m. In HSE06, r²SCAN, TASK and LAK its effect on the Fermi level is uncertain.", "HSE06": 0.062, "r²SCAN": 0.199, "TASK": 0.217, "LAK": 0.197}], "agreement": {"margin": 0.01, "all methods": {"on_each_member's_sign": {"agree": 3, "disagree": 0}, "on_each_pair's_order": {"agree": 3, "disagree": 0}}, "TASK against r²SCAN": {"on_each_member's_sign": {"agree": 3, "disagree": 0}, "on_each_pair's_order": {"agree": 3, "disagree": 0}, "mean_difference": 0.0113, "mean_absolute_difference_as_percent_of_the_mean_size": 9.6, "mean_absolute_difference_in_changes_between_members_as_percent_of_their_mean_size": 8.8}, "LAK against r²SCAN": {"on_each_member's_sign": {"agree": 3, "disagree": 0}, "on_each_pair's_order": {"agree": 3, "disagree": 0}, "mean_difference": -0.002, "mean_absolute_difference_as_percent_of_the_mean_size": 1.7, "mean_absolute_difference_in_changes_between_members_as_percent_of_their_mean_size": 2.7}}}, {"quantity": "the change in the gap once the lattice is free, in eV", "methods_and_checks": ["Plane-wave PAW calculations in VASP 6.6.1 (our patched build) of ordered supercells with the undoped lattice, on r²SCAN's structures (with rVV10 in a layered host), with no spin–orbit coupling. Our own script unfolds their bands onto the host's. None of these functionals has the carriers' dynamical screening, which narrows a real doped crystal's gap, and only the hybrid has part of their exchange. The gap's narrowing by carriers missed our check: for Si in β-Ga₂O₃ and Zn in GaAs, HSE06 gave only about 12% of that inferred from measurements, and the meta-GGAs about 5%. For 11 isovalent dopants in tetrahedral hosts and In₂O₃, HSE06's change of gap, with the lattice free, always had the measured sign, and a median error of 0.02 eV, or 18% (15 to 34% in the meta-GGAs). It missed our check on the differences between one host's dopants. The array's shape matters. For 147 dopants in two shapes of cell, scaled to one concentration, r²SCAN's change of gap differed by a median of 0.012 eV (28% of it), and for one in ten by over 0.04 eV, or more than its own size. The edges are the host's own, at 0.86 of the way from Γ to X and at Γ, and each is the mean of any states that the dopant splits, at one k-point of the cell. Its own states, a split-off one or another valley may lie further into the gap. To that is added the undoped host's change of gap, in r²SCAN, under the strain that would free the doped cell."], "members": [{"member": "0.781% of the O sites (4.6×10²⁰ cm⁻³)", "note": "It lowers its site's symmetry to the point group m. Another site or form lies close, and the other methods might prefer it.", "r²SCAN": 0.032, "TASK": 0.037, "LAK": 0.032}, {"member": "1.56% of the O sites (9.1×10²⁰ cm⁻³)", "note": "It lowers its site's symmetry to the point group m. Another site or form lies close, and the other methods might prefer it.", "r²SCAN": 0.069, "TASK": 0.081, "LAK": 0.066}, {"member": "3.12% of the O sites (1.8×10²¹ cm⁻³)", "note": "It lowers its site's symmetry to the point group m. In HSE06, r²SCAN, TASK and LAK its effect on the Fermi level is uncertain.", "HSE06": 0.01, "r²SCAN": 0.147, "TASK": 0.164, "LAK": 0.145}], "agreement": {"margin": 0.01, "all methods": {"on_each_member's_sign": {"agree": 2, "disagree": 0, "too_close_to_tell": 1}, "on_each_pair's_order": {"agree": 3, "disagree": 0}}, "TASK against r²SCAN": {"on_each_member's_sign": {"agree": 3, "disagree": 0}, "on_each_pair's_order": {"agree": 3, "disagree": 0}, "mean_difference": 0.0113, "mean_absolute_difference_as_percent_of_the_mean_size": 13.7, "mean_absolute_difference_in_changes_between_members_as_percent_of_their_mean_size": 10.4}, "LAK against r²SCAN": {"on_each_member's_sign": {"agree": 3, "disagree": 0}, "on_each_pair's_order": {"agree": 3, "disagree": 0}, "mean_difference": -0.00167, "mean_absolute_difference_as_percent_of_the_mean_size": 2.0, "mean_absolute_difference_in_changes_between_members_as_percent_of_their_mean_size": 2.6}}}, {"quantity": "the Fermi level's depth into the conduction band, in eV", "methods_and_checks": ["Plane-wave PAW calculations in VASP 6.6.1 (our patched build) of ordered supercells with the undoped lattice, on r²SCAN's structures (with rVV10 in a layered host), with no spin–orbit coupling. Our own script unfolds their bands onto the host's. The rise of the absorption edge, or of the Fermi level over the valence edge, missed our check: for 10 donors in oxides and GaN, HSE06's was always above the measured one, by a median of 0.24 eV, or 82%, and the meta-GGAs' by 0.23 to 0.29 eV. It had the right order in 39 of the 41 pairs of one lab's samples that differ by over 0.05 eV. Between two shapes of cell, for 120 donors and acceptors in r²SCAN, the dopant's effect on the Fermi level differed by a median of 0.006 eV (2% of its depth), and for one in ten by over 0.04 eV (9%). Its effect on the mass differed by under 4% of the mass for nine in ten."], "members": [{"member": "0.781% of the O sites (4.6×10²⁰ cm⁻³)", "note": "It lowers its site's symmetry to the point group m. Another site or form lies close, and the other methods might prefer it.", "r²SCAN": 0.204, "TASK": 0.193, "LAK": 0.197}, {"member": "1.56% of the O sites (9.1×10²⁰ cm⁻³)", "note": "It lowers its site's symmetry to the point group m. Another site or form lies close, and the other methods might prefer it.", "r²SCAN": 0.299, "TASK": 0.286, "LAK": 0.29}, {"member": "3.12% of the O sites (1.8×10²¹ cm⁻³)", "note": "It lowers its site's symmetry to the point group m. In HSE06, r²SCAN, TASK and LAK its effect on the Fermi level is uncertain.", "HSE06": 0.516, "r²SCAN": 0.423, "TASK": 0.41, "LAK": 0.412}], "agreement": {"margin": 0.03, "all methods": {"on_each_member's_sign": {"agree": 3, "disagree": 0}, "on_each_pair's_order": {"agree": 3, "disagree": 0}}, "TASK against r²SCAN": {"on_each_member's_sign": {"agree": 3, "disagree": 0}, "on_each_pair's_order": {"agree": 3, "disagree": 0}, "mean_difference": -0.0123, "mean_absolute_difference_as_percent_of_the_mean_size": 4.0, "mean_absolute_difference_in_changes_between_members_as_percent_of_their_mean_size": 0.9}, "LAK against r²SCAN": {"on_each_member's_sign": {"agree": 3, "disagree": 0}, "on_each_pair's_order": {"agree": 3, "disagree": 0}, "mean_difference": -0.009, "mean_absolute_difference_as_percent_of_the_mean_size": 2.9, "mean_absolute_difference_in_changes_between_members_as_percent_of_their_mean_size": 1.8}}}, {"quantity": "the electrons' optical mass, in free electron masses", "methods_and_checks": ["Plane-wave PAW calculations in VASP 6.6.1 (our patched build) of ordered supercells with the undoped lattice, on r²SCAN's structures (with rVV10 in a layered host), with no spin–orbit coupling. Our own script unfolds their bands onto the host's. The masses missed our check against measured plasma energies: for 10 pairs of host and dopant, HSE06's median error was 32%, and the meta-GGAs' 19 to 34%. In HSE06, Mo in In₂O₃ got no mass, and counts as a miss. P in Ge was within 1%, Sn in In₂O₃ about 10% too light, C in GaAs 45% too heavy, and Nb in SrTiO₃ 65% too light. Two labs' masses for Al in ZnO themselves differ by a factor of 1.8. Between two shapes of cell, for 120 donors and acceptors in r²SCAN, the dopant's effect on the Fermi level differed by a median of 0.006 eV (2% of its depth), and for one in ten by over 0.04 eV (9%). Its effect on the mass differed by under 4% of the mass for nine in ten."], "members": [{"member": "0.781% of the O sites (4.6×10²⁰ cm⁻³)", "note": "It lowers its site's symmetry to the point group m. Another site or form lies close, and the other methods might prefer it.", "r²SCAN": 0.799, "TASK": 0.84, "LAK": 0.83}, {"member": "1.56% of the O sites (9.1×10²⁰ cm⁻³)", "note": "It lowers its site's symmetry to the point group m. Another site or form lies close, and the other methods might prefer it.", "r²SCAN": 0.938, "TASK": 0.971, "LAK": 0.967}, {"member": "3.12% of the O sites (1.8×10²¹ cm⁻³)", "note": "It lowers its site's symmetry to the point group m. In HSE06, r²SCAN, TASK and LAK its effect on the Fermi level is uncertain.", "HSE06": 1.09, "r²SCAN": 1.34, "TASK": 1.34, "LAK": 1.39}], "agreement": {"margin": 0.09, "all methods": {"on_each_member's_sign": {"agree": 3, "disagree": 0}, "on_each_pair's_order": {"agree": 3, "disagree": 0}}, "TASK against r²SCAN": {"on_each_member's_sign": {"agree": 3, "disagree": 0}, "on_each_pair's_order": {"agree": 3, "disagree": 0}, "mean_difference": 0.0247, "mean_absolute_difference_as_percent_of_the_mean_size": 2.4, "mean_absolute_difference_in_changes_between_members_as_percent_of_their_mean_size": 7.6}, "LAK against r²SCAN": {"on_each_member's_sign": {"agree": 3, "disagree": 0}, "on_each_pair's_order": {"agree": 3, "disagree": 0}, "mean_difference": 0.0367, "mean_absolute_difference_as_percent_of_the_mean_size": 3.6, "mean_absolute_difference_in_changes_between_members_as_percent_of_their_mean_size": 3.9}}}, {"quantity": "the electrons' optical mass over that of the undoped host's rigid bands with as many, less one, in %", "methods_and_checks": ["Plane-wave PAW calculations in VASP 6.6.1 (our patched build) of ordered supercells with the undoped lattice, on r²SCAN's structures (with rVV10 in a layered host), with no spin–orbit coupling. Our own script unfolds their bands onto the host's. Between two shapes of cell, for 120 donors and acceptors in r²SCAN, the dopant's effect on the Fermi level differed by a median of 0.006 eV (2% of its depth), and for one in ten by over 0.04 eV (9%). Its effect on the mass differed by under 4% of the mass for nine in ten."], "members": [{"member": "0.781% of the O sites (4.6×10²⁰ cm⁻³)", "note": "It lowers its site's symmetry to the point group m. Another site or form lies close, and the other methods might prefer it.", "r²SCAN": 4.0, "TASK": 4.0, "LAK": 4.0}, {"member": "1.56% of the O sites (9.1×10²⁰ cm⁻³)", "note": "It lowers its site's symmetry to the point group m. Another site or form lies close, and the other methods might prefer it.", "r²SCAN": 7.0, "TASK": 7.0, "LAK": 7.0}, {"member": "3.12% of the O sites (1.8×10²¹ cm⁻³)", "note": "It lowers its site's symmetry to the point group m. In HSE06, r²SCAN, TASK and LAK its effect on the Fermi level is uncertain.", "HSE06": 8.0, "r²SCAN": 21.0, "TASK": 19.0, "LAK": 22.0}], "agreement": {"margin": 8.0, "all methods": {"on_each_member's_sign": {"agree": 0, "disagree": 0, "too_close_to_tell": 3}, "on_each_pair's_order": {"agree": 2, "disagree": 0, "too_close_to_tell": 1}}, "TASK against r²SCAN": {"on_each_member's_sign": {"agree": 1, "disagree": 0, "too_close_to_tell": 2}, "on_each_pair's_order": {"agree": 2, "disagree": 0, "too_close_to_tell": 1}, "mean_difference": -0.667, "mean_absolute_difference_as_percent_of_the_mean_size": 6.2, "mean_absolute_difference_in_changes_between_members_as_percent_of_their_mean_size": 11.8}, "LAK against r²SCAN": {"on_each_member's_sign": {"agree": 1, "disagree": 0, "too_close_to_tell": 2}, "on_each_pair's_order": {"agree": 2, "disagree": 0, "too_close_to_tell": 1}, "mean_difference": 0.333, "mean_absolute_difference_as_percent_of_the_mean_size": 3.1, "mean_absolute_difference_in_changes_between_members_as_percent_of_their_mean_size": 5.9}}}, {"quantity": "the lattice's mean linear strain over the dopants' density, in Å³", "methods_and_checks": ["r²SCAN in VASP 6.6.1 (our patched build): the stress of an ordered supercell, relaxed at the undoped lattice, over the host's stiffness. Against measured lattices, for 17 dopants in Si, Ge, diamond, GaAs, GaSb and two oxides, the median error in the strain over the dopants' density was 0.25 Å³, or 9%, with every sign right, which passed our check. In those oxides, Nb's in SrTiO₃ was 1% too large, and Sn's in In₂O₃ 37% too small. It has no layered host."], "members": [{"member": "0.781% of the O sites (4.6×10²⁰ cm⁻³)", "note": "It lowers its site's symmetry to the point group m. Another site or form lies close, and the other methods might prefer it.", "r²SCAN": 2.96}, {"member": "1.56% of the O sites (9.1×10²⁰ cm⁻³)", "note": "It lowers its site's symmetry to the point group m. Another site or form lies close, and the other methods might prefer it.", "r²SCAN": 2.85}, {"member": "3.12% of the O sites (1.8×10²¹ cm⁻³)", "note": "It lowers its site's symmetry to the point group m. In HSE06, r²SCAN, TASK and LAK its effect on the Fermi level is uncertain.", "r²SCAN": 2.57}]}]}